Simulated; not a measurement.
{"series": "Ru adatoms on faces of Ni", "what_changes": "the face", "about": "These values are gathered from the members' own records, and the series may have further members that aren't given here. A pair of members is compared in the methods that have both. The methods disagree on it if two put it in opposite orders, each by more than any stated margin, and it's otherwise too close to tell if one is within that margin. Signs are counted likewise. A percentage is null where the mean size is within the margin. Agreement between methods doesn't show that they're right.", "quantities": [{"quantity": "barrier for hopping, in the easiest direction, in eV", "methods_and_checks": ["Plane-wave PAW in the DFT code. Sites and paths were searched on a learned potential that was corrected to each member's first method, and were converged in every semilocal one, while any hybrid's values are single points. A barrier for hopping is the highest saddle on the lowest route that was found from the adatom's lowest site to a copy of it, less that site's energy. On flat faces, mostly of metals, r²SCAN+rVV10's barriers have a median error of 26% against 87 measurements, which misses our mark of 20%."], "members": [{"member": "Ni(100)", "RPBE": 0.848, "r²SCAN+rVV10": 0.857}, {"member": "Ni(111)", "RPBE": 0.075, "r²SCAN+rVV10": 0.083}], "agreement": {"margin": 0.02, "r²SCAN+rVV10 against RPBE": {"on_each_member's_sign": {"agree": 2, "disagree": 0}, "on_each_pair's_order": {"agree": 1, "disagree": 0}, "mean_difference": 0.0085, "mean_absolute_difference_as_percent_of_the_mean_size": 1.8, "mean_absolute_difference_in_changes_between_members_as_percent_of_their_mean_size": 0.1}}}, {"quantity": "adsorption energy, in eV", "methods_and_checks": ["Plane-wave PAW in the DFT code. Sites and paths were searched on a learned potential that was corrected to each member's first method, and were converged in every semilocal one, while any hybrid's values are single points. An adsorption energy is from the clean slab and the free atom, and is negative where the atom binds. Against 26 measured adsorption energies of metal atoms, nearly all on metals, r²SCAN+rVV10's median error is 26% (0.53 eV; always guessing the measured median gives 15%), and it binds too strongly in 21. That misses our mark of 10%."], "members": [{"member": "Ni(100)", "RPBE": -4.523, "r²SCAN+rVV10": -5.344}, {"member": "Ni(111)", "RPBE": -3.971, "r²SCAN+rVV10": -4.623}], "agreement": {"margin": 0.02, "r²SCAN+rVV10 against RPBE": {"on_each_member's_sign": {"agree": 2, "disagree": 0}, "on_each_pair's_order": {"agree": 1, "disagree": 0}, "mean_difference": -0.737, "mean_absolute_difference_as_percent_of_the_mean_size": 17.3, "mean_absolute_difference_in_changes_between_members_as_percent_of_their_mean_size": 30.6}}}]}